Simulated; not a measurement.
{"formula": "CaCuN", "space_group": "P4_2/mmc", "property": "point defect", "of": {"defect": "Li on Ca's site"}, "method": {"name": "r²SCAN supercell at one k-point, searched from several starting structures in PBEsol, corrected for its size, and set against HSE06's band edges", "program": "VASP 6.6.1, with our DFT code for the band edges and the permittivity, and pydefect 0.10.1 for the correction", "known_error": "Twenty-four acceptors' levels were 0.26 eV from measured ones on average, and mostly too deep; formation energies were 0.5 eV off for Schottky and Frenkel pairs, nearly all in halides, and a like calculation of neutral oxygen vacancies was 0.8 eV off."}, "notes": ["Charges from +1 to −1 were calculated, in a supercell of 48 atoms whose images lie 10.0 Å apart. There, at one mean-value k-point, away from Γ, VASP relaxed eight defect structures with PBEsol, and then, with r²SCAN, the best at each charge that the defect held. A relaxation stops, often at its first step in the second functional, once it is predicted to gain under 4 meV more in the first or 8 meV in the second, and that gain is counted. One that runs out of steps may have up to 50 meV left. The size correction (after Kumagai and Oba) uses a static permittivity of 12.2 to 17.6 by axis, from our DFT code's perturbation theory with r²SCAN. That functional gives this crystal a direct gap of only 0.51 eV, so the permittivity is a rough one, from a coarse k-mesh that avoids the points of high symmetry.", "N₂ is taken as no richer than at 1000 K and 1 bar, and all else is at 0 K.", "Only the nearest neighbours are listed, so longer bonds may be left out."], "caution": "Some of these results are doubtful; see the notes after them.", "structure": {"cell": {"a": 3.667, "c": 6.755}, "sites": [["Ca", "2e", 0, 0, 0.25], ["Cu", "2b", 0.5, 0.5, 0], ["N", "2c", 0, 0.5, 0]], "relaxed_in": "r²SCAN", "starting_structure": "a calculated one from the Alexandria database"}, "values": {"host_band_gap_eV": 1.38, "stable_charges": [0, -1], "transition_levels": [{"charges": "0/-1", "above_valence_band_eV": 0.08, "below_conduction_band_eV": 1.31, "kind": "shallow acceptor"}], "formation_energy_with_fermi_level_at_valence_band_top_eV": {"0": 2.52, "-1": 2.6}, "formation_energy_with_fermi_level_in_mid_gap_eV": 1.9, "growth_for_these_energies": {"favours_the_defect": "most", "chemical_potentials_from_elements_at_0_K_eV": {"Li": -0.61, "Ca": -0.94}, "in_equilibrium_with": ["elemental Cu", "N₂ gas at 1000 K and 1 bar", "solid LiCa₂CuN₂ from the Materials Project"]}}, "ground_state": {"method": "r²SCAN", "program": "our DFT code", "energy_above_hull_meV_per_atom": 0, "magnetic_order": "none"}, "notes_on_the_results": {"notes": ["Aligned by the mean electrostatic potential, HSE06's valence-band top lies 0.73 eV below r²SCAN's, and its conduction-band bottom 0.15 eV above r²SCAN's, whose gap is 0.50 eV with the supercell's settings. Unless it is said below, a deep level stays put while those edges move, so its depth changes by that edge's shift.", "The level (0/−1) is shallow: no deeper state of its hole was found by a search that began in PBEsol, and a hydrogen-like model with a calculated band mass of 1.4 free-electron masses binds it by roughly 0.078 eV.", "At a charge of −1, it has 4 N at 2.52 to 2.58 Å and 5 Cu at 3.03 to 3.06 Å, where Ca had 4 N at 2.49 Å and 5 Cu at 3.09 Å.", "With the Fermi level at the valence-band top, the formation energy is 3.04 eV at a charge of +1. By these runs that charge is never stable, and in a larger cell the defect may not keep it.", "The remaining notes are on the crystal's structure and ground state.", "In r²SCAN, a gap as narrow as this crystal's is often half the real one, or less."]}, "run_times": {"this_property": ["Our DFT code, r²SCAN single point (6 atoms, 100 k-points): 5 s on 4 vCPUs (Intel Xeon).", "Our DFT code, HSE06 single point with band energies (6 atoms, 216 k-points, bands at 2 k-points): 54 s on 16 vCPUs (Intel Xeon).", "Our DFT code, r²SCAN single point with band energies (6 atoms, 216 k-points, bands at 4 k-points): 5 s on 4 vCPUs (Intel Xeon).", "Our DFT code, r²SCAN DFPT permittivity and Born charges with their ground state (6 atoms, 108 k-points): 2.1 min on 4 vCPUs (Intel Xeon).", "Our DFT code, r²SCAN DFPT Γ-point phonons with their ground state (6 atoms, 108 k-points): 4.4 min on 4 vCPUs (Intel Xeon).", "pydefect, finite-size charge corrections, 8 runs: 2 to 3 s each on 4 vCPUs (AMD EPYC), summing to 19 s.", "Its runs, timed or not, include those on the perfect crystal, and any on an element, but not those behind its hull of competing phases."]}}